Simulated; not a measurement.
{"step": "CO2* → CO* + O*", "face": "Ir(211)", "about": "Part of a network of reactions for the thermal atomic layer deposition of Ir on itself. The slab was cut from the crystal at rev-vdW-DF2's lattice (a = 3.859 Å), and is 8.5 Å thick, with its lowest 50% of atoms held. It has (111) terraces three atoms wide, between (100) steps. In rev-vdW-DF2's tests of this slab with Cl, CO and an adatom, a finer k-mesh than the energies' moved an energy of adsorption by up to 0.008 eV (0.4%), a wider cell (where the site was the same) by 0.009 eV (0.5%), and more held layers by 0.02 eV (1.2%), where the percentages are of those energies' mean size.", "method": "Plane-wave PAW DFT in our DFT code. rev-vdW-DF2 made the structures and vibrations, from starts that learned potentials proposed, and r²SCAN+rVV10, optB88-vdW and RPBE are single points on those structures. optB88-vdW is close kin to rev-vdW-DF2, so their agreement shows little, and RPBE has no dispersion, so it binds large fragments too weakly. A star marks what is adsorbed. Each fragment is alone in its cell on a clean face, where a film that grows is crowded and rough. Energies are electronic, with no zero-point energy unless they say so. The slab is Ir72, with its lowest 36 atoms held, in a cell of 1.09 nm² by 25 Å, with a dipole correction. Its k-mesh is 2×2 shifted for structures and 3×3 shifted for energies, which are extrapolated from a Gaussian smearing of 0.2 eV. Each energy had a search for lower electronic states. rev-vdW-DF2's also tested for a magnet, and the other methods have spin only where it found one. Wavenumbers are with the slab held still, so by the reduced mass the stretch of a bond to one of its atoms is too low, by up to about half where that atom is much the lighter. Reactants and products are each at their lowest found, and apart, from runs that aren't among those timed here. Free molecules and solids were relaxed in rev-vdW-DF2 too, in cells and meshes of their own, and each method has one cutoff for them and the slab. Atoms count as bonded within 1.22 times the sum of their covalent radii plus 0.1 Å, and hollows of different stacking aren't told apart.", "search": "The learned potential PET-MAD began 18 scans and 40 guesses with the bonds half made, and refined the lowest, which it also tried at 24 other places. Another learned potential climbed from 32 copies of the lowest tops. DFT tried 4 of the lowest paths, and a lower one may exist. Moves between sites and conformers are taken to be faster than the step. One calculator jumped between all these structures, which is the likely cause of any warning on its trajectory's energy.", "known_errors": ["Against 15 barriers of small molecules on Ru, Rh, Ir and NiAl, derived from measurements (three are those of functionals that match molecular beams, one of them RPBE), the mean absolute error was 0.41 eV (46% of the mean size) in rev-vdW-DF2, 0.50 (55%) in r²SCAN+rVV10, 0.35 (39%) in optB88-vdW and 0.16 (18%) in RPBE. On average rev-vdW-DF2 put the 7 from the gas 0.56 eV (77%) too low, the 5 splittings on the surface 0.29 eV (31%) too low and the 3 recombinations 0.28 eV (22%) too high. In rev-vdW-DF2, 29 differences between them of over 0.2 eV (0.87 on average) were 58% off, and 86% had the right sign. So rev-vdW-DF2 missed our pass mark (0.2 eV and 25%, with differences under 50% off and 85% right in sign). RPBE met it. Trends between faces are barely tested. No measured case had a halogen, a precursor or a large ligand, or was on Mo or a silicide.", "A random 162 steps were searched again on PET-MAD alone, about three times as hard and from another seed. In rev-vdW-DF2 its top was over 0.1 eV lower (about 14% of a typical barrier) in 24, and that much higher in 11. Only 10 of the lower ones were converged saddles that lead to the products, and those were at most 0.5 eV lower.", "As a test of the program alone, VASP made r²SCAN+rVV10 single points on the same structures for 1099 steps of smaller fragments without spin. Its barriers differed from our DFT code's by a mean 0.004 eV (0.6% of their mean size), and by at most 0.03."], "outcome": "The top is a saddle that was converged on DFT's forces, with a negative curvature along its mode. DFT relaxations from its two sides gave the structures before and after it. Those could stop at 0.05 eV/Å, so either may be a shelf and no true minimum.", "top_above_the_reactants_eV": {"rev-vdW-DF2": 0.4, "r²SCAN+rVV10": 0.41, "optB88-vdW": 0.39, "RPBE": 0.54, "range": "0.15 eV, 34% of their mean size (0.02 eV without RPBE)"}, "top_above_the_free_molecule_eV": {"rev-vdW-DF2": -0.23, "r²SCAN+rVV10": -0.38, "optB88-vdW": -0.22, "RPBE": 0.48, "range": "0.86 eV, 263% of their mean size (0.16 eV without RPBE)", "signs": "differ, but only by RPBE's"}, "reaction_energy_eV": {"rev-vdW-DF2": -1.27, "r²SCAN+rVV10": -1.4, "optB88-vdW": -1.28, "RPBE": -1.3, "range": "0.13 eV, 10% of their mean size (0.13 eV without RPBE)", "signs": "agree"}, "rates": {"about": "By transition-state theory, at kT/h over the highest in free energy of the top and the two sides, with no tunnelling, diffusion or count of equivalent paths. Where two fragments meet, a constant is per site, and is to be multiplied by both coverages. The adsorbate's atoms vibrate harmonically on a rigid slab, with imaginary modes and those under 50 cm⁻¹ raised to that, which understates the entropy of what is loosely bound.", "°C": [200, 300, 400], "forward": {"rev-vdW-DF2_zero_point_change_to_the_top_eV": -0.03, "rev-vdW-DF2_prefactor_over_the_top_at_300_°C_per_s": "2.7e+12", "log10_rate_constant_per_s": {"rev-vdW-DF2": [8.5, 9.2, 9.7], "r²SCAN+rVV10": [8.4, 9.1, 9.6], "optB88-vdW": [8.6, 9.3, 9.8], "RPBE": [7.0, 7.9, 8.6], "range": [1.6, 1.4, 1.2], "range_without_RPBE": [0.2, 0.2, 0.2]}}, "backward": {"rev-vdW-DF2_zero_point_change_to_the_top_eV": -0.02, "rev-vdW-DF2_prefactor_over_the_top_at_300_°C_per_s": "1.5e+12", "log10_rate_constant_per_s": {"rev-vdW-DF2": [-5.4, -2.3, -0.1], "r²SCAN+rVV10": [-7.0, -3.6, -1.3], "optB88-vdW": [-5.5, -2.4, -0.2], "RPBE": [-7.3, -3.9, -1.5], "range": [1.9, 1.6, 1.4], "range_without_RPBE": [1.6, 1.3, 1.2]}}, "from_the_gas": {"about": "Of an ideal gas that is trapped at every collision, and then either leaves or takes this step, on 15 sites a nm².", "collisions_per_site_and_s_at_10_Pa": [12000.0, 11000.0, 10000.0], "log10_chance_per_collision": {"rev-vdW-DF2": [-0.7, -1.1, -1.3], "r²SCAN+rVV10": [0.0, -0.2, -0.3], "optB88-vdW": [-0.8, -1.1, -1.3], "RPBE": [-8.1, -7.2, -6.5], "range": [8.1, 7.0, 6.2], "range_without_RPBE": [0.8, 0.9, 1.0]}}}, "in_rev-vdW-DF2": {"apart": {"CO2*": "C to 1 Ir; O to 1 Ir", "CO*": "C to 1 Ir", "O*": "O to 2 Ir"}, "along_the_path": {"before": {"eV_against_the_top_on_the_structures_mesh": -0.07, "parting_C2–O3_Å": 1.42, "bonded": "C to 1 Ir; O to 2 Ir"}, "top": {"eV_against_the_top_on_the_structures_mesh": 0.0, "parting_C2–O3_Å": 1.68, "bonded": "C to 1 Ir; O to 2 Ir"}, "after": {"eV_against_the_top_on_the_structures_mesh": -1.16, "parting_C2–O3_Å": 3.2, "bonded": "C to 1 Ir; O to 2 Ir"}}, "at_the_top": {"bonds_to_the_slab_Å": {"C2–Ir(s)": [2.0], "O3–Ir(s)": [2.06, 2.06]}, "own_bonds_Å": {"O1–C2": 1.17, "C2–O3": 1.68}, "bader_charge_e": -0.72, "bader_charges_e": {"O1": -1.09, "C2": 1.13, "O3": -0.76}, "work_function_eV": {"clean": 5.53, "with_it": 5.95}, "d_band_centre_of_the_bonded_atoms_when_clean_eV": -2.03, "largest_move_of_a_slab_atom_Å": 0.11, "wavenumbers_cm-1": "374i 69 160 275 316 433 493 635 1860", "structure_Å": "O1 0.00 0.00 2.37; C2 0.39 0.47 1.37; O3 1.44 1.76 1.53; Ir(s) 0.30 0.36 -0.63; Ir(s) 2.79 1.22 0.06; Ir(s) 0.64 2.97 0.06"}}, "notes": ["No barrier was sought between the gas and its adsorbed state."], "run_times": ["a search for a fragment's poses with the learned potential PET-MAD (75 atoms): 327 s on 16 vCPUs (AMD EPYC).", "a search for a step's saddles with the learned potential PET-MAD (75 atoms): 751 s on 16 vCPUs (AMD EPYC).", "rev-vdW-DF2 search for a saddle and its ends in our DFT code, with the learned potential PET-MAD choosing the steps, 2 runs (75 atoms): 535 to 824 s each on 16 vCPUs (AMD EPYC, Intel Xeon).", "rev-vdW-DF2 relaxation of a slab in our DFT code (72 atoms): 37 s on 16 vCPUs (AMD EPYC).", "rev-vdW-DF2 single point on a slab in our DFT code, with a search for lower electronic states, 3 runs (72 to 75 atoms): 23 to 386 s each on 16 vCPUs (AMD EPYC).", "r²SCAN+rVV10 single point on a slab in our DFT code, with a search for lower electronic states, 2 runs (72 to 75 atoms): 120 to 409 s each on 16 vCPUs (AMD EPYC, Intel Xeon).", "optB88-vdW single point on a slab in our DFT code, with a search for lower electronic states, 2 runs (72 to 75 atoms): 48 to 65 s each on 16 vCPUs (AMD EPYC).", "RPBE single point on a slab in our DFT code, with a search for lower electronic states, 2 runs (72 to 75 atoms): 37 to 50 s each on 16 vCPUs (AMD EPYC).", "searches for saddles and their ends with a learned potential, and not DFT (75 atoms): 12 s on one shared H100.", "rev-vdW-DF2 force constants of an adsorbate by finite differences in our DFT code (75 atoms): 380 s on 16 vCPUs (AMD EPYC)."]}